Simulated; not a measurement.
{"formula": "Sr2IrZn", "space_group": "R3m", "property": "plasma frequency and Fermi velocity", "method": {"name": "r²SCAN+rVV10", "program": "The DFT code and BoltzTraP2 26.3.1", "known_error": "In our tests on 28 metals, its plasma frequencies missed the measured ones by 13% in the median and were mostly too high, most of all in the magnets Fe and FeSn, at 1.7 and 2.6 times the measured."}, "notes": ["BoltzTraP2 interpolated the bands from 169 irreducible k-points. The sums over the Fermi surface are at 300 K, without spin–orbit coupling. The plasma frequency is Drude's, unscreened. All electrons are taken to have one mean free path λ, which isn't calculated. Correlations that make electrons heavier are left out."], "values": {"plasma_frequency_eV": 3.87, "rms_fermi_velocity_1e5_m_per_s": 4.57, "resistivity_times_mean_free_path_1e-16_ohm_m2": 16.7, "lowest_plasma_frequency_eV": 3.8, "highest_plasma_frequency_eV": 3.9, "resistivity_times_mean_free_path_along_best_axis_1e-16_ohm_m2": 16.3, "resistivity_times_mean_free_path_along_worst_axis_1e-16_ohm_m2": 16.9}, "structure": {"cell": {"a": 4.321, "c": 23.703}, "sites": [["Sr", "3a", 0, 0, 0], ["Sr", "3a", 0, 0, 0.1671], ["Ir", "3a", 0, 0, 0.4168], ["Zn", "3a", 0, 0, 0.7503]], "relaxed_in": "r²SCAN+rVV10", "starting_structure": "a calculated one from the Open Quantum Materials Database"}, "ground_state": {"method": "r²SCAN+rVV10", "program": "dft", "energy_above_hull_meV_per_atom": 0, "magnetic_order": "none"}, "notes_on_the_results": {"notes": ["The plasma frequency is 3.90 eV in the ab plane and 3.80 along c, with a root mean square of 3.87. On their own k-mesh, these sums have 0.87 states per eV and atom at the Fermi level.", "The resistivity times λ is 16.9 × 10⁻¹⁶ Ω m² in the ab plane and 16.3 along c, with a harmonic mean of 16.7."]}, "run_times": {"this_property": ["r²SCAN+rVV10 single point with band energies, 2 runs (4 atoms, 392 k-points): 14 s (bands at 66 k-points) and 26 s (bands at 169 k-points) on 4 vCPUs (AMD EPYC).", "r²SCAN+rVV10 single point with band energies (4 atoms, 392 k-points, bands at 320 k-points): 14 s on 16 vCPUs (AMD EPYC).", "BoltzTraP2, band interpolation and Boltzmann transport, 2 runs (4 atoms, 2 bands): 4 s (66 irreducible k-points) and 4 s (169 irreducible k-points) on 4 vCPUs (AMD EPYC).", "Together these used 6.9 vCPU-minutes."]}}